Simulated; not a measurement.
{"formula": "SrY3Fe4O12", "space_group": "Pm", "property": "band gap", "method": {"name": "HSE06, without phonons or spin–orbit coupling", "program": "dft", "known_error": "In our tests HSE06 left no gap in two magnets that are measured to have one of about 1 eV or more."}, "notes": ["The calculation keeps the crystal's symmetry, so it could miss a gap that needs orbitals or charges to order, or atoms to pair.", "The remaining notes are on the crystal's structure and ground state.", "r²SCAN+U can choose the wrong magnetic order, or give one to a crystal that really has none."], "caution": "Some of these results are doubtful; see the notes after them.", "values": {"band_gap_eV": 0.0, "sizes_of_the_largest_moments_within_atomic_spheres_μB": {"Fe": 3.91, "O": 0.14}}, "structure": {"cell": {"a": 5.358, "b": 7.577, "c": 5.602, "beta": 90.15}, "sites": [["Sr", "1a", -0.0001, 0, 0.0005], ["Y", "1a", 0.4733, 0, 0.5187], ["Y", "1b", 0.5074, 0.5, 0.3908], ["Y", "1b", 0.9731, 0.5, 0.8819], ["Fe", "2c", 0.4858, 0.2512, 0.9558], ["Fe", "2c", 0.9933, 0.2506, 0.448], ["O", "1a", 0.5564, 0, 0.9178], ["O", "1a", 0.8875, 0, 0.4395], ["O", "1b", 0.0925, 0.5, 0.4799], ["O", "1b", 0.3825, 0.5, 0.9934], ["O", "2c", 0.2004, 0.2149, 0.7427], ["O", "2c", 0.3064, 0.205, 0.2668], ["O", "2c", 0.6971, 0.3072, 0.6566], ["O", "2c", 0.7899, 0.3102, 0.1532]], "relaxed_in": "r²SCAN+U (U = 2.5 eV on Fe)", "starting_structure": "a guess, made by putting other elements into another crystal's structure, and relaxing or resizing it with learned potentials"}, "ground_state": {"method": "r²SCAN+U", "program": "dft", "energy_above_hull_meV_per_atom": 27, "band_gap_eV": 0.0, "magnetic_order": "ferrimagnetic", "kind_of_order_is_decided_in_this_method": false}, "notes_on_the_results": {"notes": ["Neither spin has a gap at the Fermi level in HSE06.", "HSE06's run for the gap ends with other moments than the ground state's: the net moment per formula unit goes from 0.00 to 0.39 μB.", "The remaining notes are on the crystal's structure and ground state.", "Its opposed Fe moments are equal, as in an antiferromagnet, and it counts as ferrimagnetic only because no symmetry relates their sites.", "The ground state's Fermi level lies about 0.4 eV below a gap of about 1.6 eV, with 1 hole between them for every 20 atoms. A functional without exact exchange, or a high symmetry, can spread out a carrier that the real crystal traps.", "The crystal comes out as a metal with its U, which suits insulators: a U favours moments, and an order of charges or orbitals that would open a gap can be missed."]}, "run_times": {"this_property": ["HSE06 single point with band energies, 2 runs (20 atoms, 64 k-points, bands at 1 k-point, spin-polarised): 8.2 to 14 min each on 16 vCPUs (AMD EPYC).", "PBEsol+U single point, 2 runs (20 atoms, 12 k-points, spin-polarised): 13 to 15 s each on 4 vCPUs (AMD EPYC).", "PBEsol+U search for the lowest filling of the orbitals (20 atoms, 12 k-points, spin-polarised, light settings): 16 s on 4 vCPUs (AMD EPYC).", "Together these used 5.9 vCPU-hours."]}}